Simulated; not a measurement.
{"formula": "TlSbS2", "space_group": "P-1", "property": "an insulator's quasiparticle gap, as photoemission measures it", "method": {"name": "G₀W₀, starting from the crystal as relaxed in r²SCAN+rVV10", "program": "dft", "settings": {"start": "PBE"}, "as_run": ["G₀W₀ from PBE, by the DFT code, on the structure that r²SCAN+rVV10 relaxed in the DFT code, with the screening's full dependence on frequency and without spin–orbit coupling or phonons."], "by_quantity": ["band gap, least direct gap: G₀W₀ from PBE"], "in_general": "One step of many-body perturbation theory corrects a starting functional's band edges for screened exchange and correlation. Excitons, phonons and spin–orbit coupling, which usually lower absorption edges, are left out. Started from r²SCAN it averaged 0.1 eV above 24 simple solids' measured gaps, and started from HSE06 0.3, scattering by 0.2. From r²SCAN, shallow filled d levels left gaps too narrow, by 1.4 eV in CuCl and 0.5 in ZnO, probably partly because our basis is incomplete. The DFT code calculates the quasiparticle levels. Our own scripts extrapolate them in plane waves and k-points, interpolate the corrections onto the crystal's denser bands, and for heavy atoms may estimate spin–orbit coupling from its effect in r²SCAN.", "caveats": ["One step of GW depends on its start. From PBE it usually leaves gaps too narrow, most with shallow filled d levels, or where it more than doubles PBE's gap."]}, "notes": ["G₀W₀ from PBE, by the DFT code, on the structure that r²SCAN+rVV10 relaxed in the DFT code, with the screening's full dependence on frequency and without spin–orbit coupling or phonons."], "caution": "Some of these results are doubtful; see the notes after them.", "values": {"band_gap_by_G₀W₀_from_PBE_in_eV": 2.02, "least_direct_gap_by_G₀W₀_from_PBE_in_eV": 2.03, "excess_of_the_least_direct_gap_over_the_band_gap_by_G₀W₀_from_PBE_in_eV": 0}, "structure": {"cell": {"a": 6.148, "b": 6.319, "c": 11.78, "alpha": 101.37, "beta": 97.6, "gamma": 104.03}, "sites": [["Tl", "2i", 0.0606, 0.3087, 0.1613], ["Tl", "2i", 0.3987, 0.7169, 0.5841], ["Sb", "2i", 0.095, 0.2168, 0.6556], ["Sb", "2i", 0.468, 0.7854, 0.0939], ["S", "2i", 0.0877, 0.1824, 0.4058], ["S", "2i", 0.1271, 0.2134, 0.8803], ["S", "2i", 0.4863, 0.8125, 0.8613], ["S", "2i", 0.499, 0.7795, 0.3251]], "relaxed_in": "r²SCAN+rVV10", "starting_structure": "a measured one from the Crystallography Open Database"}, "notes_on_the_results": {"notes": ["Band gap by G₀W₀: 2.02 eV, direct, at a point near k = (−0.44, 0.13, 0.18). Here k is in the reciprocal axes of the conventional cell.", "In PBE, G₀W₀'s two edge states lie 1.30 eV apart. With bare exact exchange in place of PBE's exchange and correlation they would lie 6.5 eV apart, so screening takes back 4.4 eV. The quasiparticles' weights Z are 0.75 at the top and 0.77 at the bottom.", "Convergence: 18 k-points, with the screening and the empty bands cut off at 100 eV, give an unconverged 1.84 eV. Extrapolating the mesh, from 4 and 18 points, changes that by +0.02 eV. Extrapolating the basis, by runs with harder PAW files and cutoffs of up to 260 eV on a coarser mesh, and by a remainder that is fitted to higher cutoffs in small cells, changes it by +0.16 eV. An edge lies between the mesh's points, where the correction is interpolated. The numerical error is about ±0.07 eV, mostly from the basis.", "Spin–orbit coupling narrows r²SCAN's gap by 0.05 eV."], "on_the_method": {"caveats": ["An edge lies between the mesh's points, where the correction is interpolated. The numerical error is about ±0.07 eV, mostly from the basis."], "uncertainty_of_the_calculation": {"band gap": "0.07 eV"}}}, "run_times": {"this_calculation": ["G₀W₀@PBE quasiparticle energies with their ground state, 3 runs (16 atoms): from 2.3 min (2 k-points, 1,051 bands, 100 eV screening cutoff) to 9.3 min (2 k-points, 1,152 bands, 105 eV screening cutoff) on 4 vCPUs (Intel Xeon), summing to 16 min.", "G₀W₀@PBE quasiparticle energies with their ground state, 2 runs (16 atoms): 7.7 min (2 k-points, 4,177 bands, 260 eV screening cutoff) and 13 min (18 k-points, 1,051 bands, 100 eV screening cutoff) on 60 vCPUs (AMD EPYC).", "G₀W₀@PBE quasiparticle energies with their ground state (16 atoms, 2 k-points, 2,165 bands, 165 eV screening cutoff): 3.0 min on 16 vCPUs (AMD EPYC).", "r²SCAN+rVV10 single point with band energies (16 atoms, 24 k-points, bands at 9 k-points): 7 s on 16 vCPUs (Intel Xeon).", "r²SCAN single point (16 atoms, 24 k-points): 8 s on 4 vCPUs (AMD EPYC).", "r²SCAN single point (16 atoms, 108 k-points): 9 s on 16 vCPUs (AMD EPYC).", "r²SCAN single point with band energies, 3 runs (16 atoms, 24 k-points): from 7 s (bands at 33 k-points) to 12 s (bands at 132 k-points) on 16 vCPUs (AMD EPYC), summing to 26 s.", "r²SCAN single point with band energies, 2 runs (16 atoms, 24 k-points): 16 s (bands at 5 k-points) and 21 s (bands at 15 k-points) on 4 vCPUs (Intel Xeon).", "r²SCAN+SOC single point with band energies (16 atoms, 24 k-points, with a search for the band edges over many further k-points): 28 s on 16 vCPUs (AMD EPYC).", "Together these used 23 vCPU-hours."]}}